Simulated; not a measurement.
{"material": "amorphous B₅₂Si₂₂Al₁₆Zn₁₀ oxide", "family": "silicate glasses and oxynitrides", "design": {"base": "B", "second": "Si", "second_percent": 22, "third": "Al", "third_percent": 16, "fourth": "Zn", "fourth_percent": 10, "nitrogen": 0}, "nominal_atomic_percent": {"Al": 6.25, "B": 20.31, "O": 60.94, "Si": 8.59, "Zn": 3.91}, "method": "The learned potential PET-MAD-S 1.6 cooled 6 melts of about 99 atoms (starting temperature 3400 to 4200 K) at 95 to 120 K/ps, with its pressure corrected to DFT's, to 45% of their starting temperature, and then to 300 K in a few ps. r²SCAN+rVV10 then relaxed each glass's atoms and volume at 0 K. Springs kept the hot anions from pairing. So fast a quench leaves more disorder than a real glass has, and the composition may really crystallise or unmix. VASP then calculated the cells in r²SCAN+rVV10 at one k-point, without spin. A cell counts as relaxed if no force is over 0.15 eV/Å. A learned potential proposes how the ions follow a strain or a field, and directions in which it slides are pinned. That can leave one cell's modulus a fifth too high. The moduli are Voigt's averages, an upper bound. Neighbours are counted within 1.32 times the cation's usual distance to its three nearest anions, and their means are over the cations. The mean bond length averages each kind of bond's median. The formation energy is from the elements' crystals and molecules, whose runs had their own cutoff and k-meshes, with no correction. The electrons' responses are plain r²SCAN's. The spectrum is of independent electrons on a finer mesh, with the empty bands raised by HSE06's shift. Tauc's line is fitted where α is 30,000 to 200,000 per cm, and no gap is given where it ends well below the cells' lowest transitions. The index is at 633 nm, from ε∞ in a finite field, with that spectrum's dispersion.", "check_against_measurements": {"summary": "Against measurements on dense films and bulk glasses of oxides and oxynitrides, this method's mean error, and its root-mean-square error in a change, were: density 1% low and 5% (45 cases); Young's modulus 18% low and 21% (29 cases); index 1% high and 3% (34 cases); dielectric constant κ 3% low and 37% (76 cases); Tauc gap 13% low and 23% (31 cases, and 1 with no value). Over amorphous materials of all sorts, they were 1% high and 2% for 50 bond lengths, and 1% high and 13% for 53 coordination numbers. No formation energy or thermal conductivity was compared.", "properties": {"density": {"bar": "met", "least_change_taken_as_resolved": "12%"}, "Young's modulus": {"bar": "missed, with an error in a change of 21% (23% among films), against a bar of 11% and 64% for predicting no change", "least_change_taken_as_resolved": "26%"}, "refractive index": {"bar": "missed, with an error in a change of 4.1% among films, against a bar of 3.5% and 19% for predicting no change", "least_change_taken_as_resolved": "7%"}, "dielectric constant κ": {"bar": "missed, with an error in a change of 37% (45% among films), against a bar of 15% and 90% for predicting no change", "least_change_taken_as_resolved": "57%"}, "Tauc gap": {"bar": "missed, with an error in a change of 23%, against a bar of 9% and 39% for predicting no change", "least_change_taken_as_resolved": "26%"}, "mean bond length": {"bar": "missed, with an error in a change of 2.7% among films, against a bar of 2% and 22% for predicting no change", "least_change_taken_as_resolved": "4%"}, "mean coordination number": {"bar": "missed, with an error in a change of 13% (15% among films), against a bar of 10% and 69% for predicting no change", "least_change_taken_as_resolved": "17%"}}}, "density_g_per_cm3": {"mean": 2.433, "standard_error": 0.023, "cells": 6}, "youngs_modulus_gpa": {"mean": 50.841, "standard_error": 2.345, "cells": 6}, "refractive_index": {"mean": 1.527, "standard_error": 0.005, "cells": 4}, "static_dielectric_constant": {"mean": 5.007, "standard_error": 0.296, "cells": 4}, "tauc_gap_ev": {"mean": 6.044, "standard_error": 0.067, "cells": 4}, "mean_coordination": {"mean": 3.584, "standard_error": 0.024, "cells": 6}, "mean_bond_length_angstrom": {"mean": 1.59, "standard_error": 0.004, "cells": 6}, "formation_energy_ev_per_atom": {"mean": -2.636, "standard_error": 0.007, "cells": 6}, "reuss_lower_bound_on_youngs_modulus_gpa": 37.119, "neighbours": {"Al": {"O": {"number": 4.297, "median_distance_angstrom": 1.774}}, "B": {"O": {"number": 3.041, "median_distance_angstrom": 1.372}}, "O": {"Al": {"number": 0.438, "median_distance_angstrom": 1.774}, "B": {"number": 1.014, "median_distance_angstrom": 1.372}, "Si": {"number": 0.565, "median_distance_angstrom": 1.621}, "Zn": {"number": 0.284, "median_distance_angstrom": 2.025}}, "Si": {"O": {"number": 4.02, "median_distance_angstrom": 1.621}}, "Zn": {"O": {"number": 4.292, "median_distance_angstrom": 2.025}}}, "spectrum": {"note": "Near and below the gap it includes the defect states that so fast a quench leaves.", "photon_energy_ev": [5.0, 5.5, 6.0, 6.5, 7.0, 7.5, 8.0, 8.5, 9.0], "epsilon_2": [0.0, 0.001, 0.012, 0.072, 0.127, 0.213, 0.327, 0.458, 0.724]}, "notes_on_the_results": {"remarks": ["HSE06's highest filled and lowest empty levels at Γ, which may be a defect's, lie 6.00, 5.66, 5.30, 5.66 eV apart in the cells. It puts the six levels on each side of the gap 1.27 eV further apart, on average, than r²SCAN does.", "Tauc's line is fitted to the cells' mean r²SCAN spectrum of independent electrons, raised by that much, where α is 30,000 to 200,000 cm⁻¹. α first reaches 10,000 cm⁻¹ at 6.30 eV and 100,000 cm⁻¹ at 8.30 eV.", "The cells' own indices are 1.525, 1.525, 1.517, 1.539, and those cells' mean density is 2.415 g/cm³."]}, "run_times": ["melt and quench on the learned potential PET-MAD-S 1.6 (with VASP's single points, to correct its pressure), 6 runs (97 to 102 atoms): 3,743 to 3,987 s each on 4 vCPUs (Intel Xeon).", "r²SCAN+rVV10 relaxation in VASP, 6 runs (97 to 102 atoms): 630 to 1,881 s each on 16 vCPUs (AMD EPYC, Intel Xeon).", "r²SCAN response to a field in VASP, 4 runs (97 to 102 atoms): 660 to 1,943 s each on 16 vCPUs (AMD EPYC, Intel Xeon).", "r²SCAN+rVV10 force constants in VASP, 4 runs (97 to 102 atoms): 1,220 to 1,650 s each on 16 vCPUs (AMD EPYC, Intel Xeon).", "r²SCAN+rVV10 elastic constants in VASP, 6 runs (97 to 102 atoms): 1,466 to 2,540 s each on 16 vCPUs (AMD EPYC, Intel Xeon).", "HSE06 levels in VASP, 4 runs (97 to 102 atoms): 102 to 390 s each on 16 vCPUs (AMD EPYC, Intel Xeon).", "r²SCAN optical spectrum in VASP, 4 runs (97 to 102 atoms): 314 to 499 s each on 16 vCPUs (AMD EPYC, Intel Xeon).", "r²SCAN response to a field in VASP (again, by damped steps, as the Born charges had missed their sum rule) (100 atoms): 2,029 s on 16 vCPUs (AMD EPYC)."]}